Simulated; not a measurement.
{"formula": "SrO3", "space_group": "Aea2", "property": "spin–orbit splittings at the band edges", "method": {"name": "r²SCAN with spin–orbit coupling", "program": "dft", "known_error": "In our tests on 11 semiconductors with no atom heavier than tellurium, r²SCAN's split-off energies were typically 5% under the measured ones (in Carrier and Wei, arXiv:cond-mat/0403409), while its gaps are usually too narrow, and its spin splittings have had only one test against measurement (Sakano et al., arXiv:1205.3005)."}, "notes": ["The bands, and so the gap, were made self-consistent with spin–orbit coupling, with no atom moved.", "Coordinates of k are in the reciprocal axes of the conventional cell.", "The remaining notes are on the crystal's structure and ground state.", "The gap in r²SCAN is typically 20 to 30% too narrow, by our tests."], "structure": {"cell": {"a": 5.869, "b": 6.527, "c": 5.952}, "sites": [["Sr", "4a", 0, 0, 0], ["O", "4a", 0, 0, 0.4729], ["O", "8b", 0.1201, 0.1431, 0.6168]], "relaxed_in": "r²SCAN", "starting_structure": "a calculated one, made by putting other elements into a structure from the Materials Project or the Crystallography Open Database and relaxing it with the learned potential PET-OMat"}, "values": {"r²SCAN_gap_without_the_coupling_eV": 2.88, "r²SCAN_gap_with_the_coupling_eV": 2.88, "valence_top_at": "zone-boundary point k = (0, 1, 0)", "conduction_bottom_at": "zone-boundary point k = (0, 1, 0)", "valence_spin_splitting_meV": 0, "valence_spin_splitting_coefficient_α_eV_Å": "under 0.05", "conduction_spin_splitting_meV": 0, "conduction_spin_splitting_coefficient_α_eV_Å": "under 0.05"}, "ground_state": {"method": "r²SCAN", "program": "dft", "energy_above_hull_meV_per_atom": 71, "magnetic_order": "none"}, "notes_on_the_results": {"notes": ["Without the coupling, neither edge is a threefold level that lies clear of the other bands, so no split-off energy is given.", "Spins at the valence edge: the band's two branches lie within 1 meV of each other. Near the zone-boundary point k = (0, 1, 0) they have no splitting that is linear in k, or one with a coefficient under 0.05 eV Å.", "Spins at the conduction edge: the band's two branches lie within 1 meV of each other. Near the zone-boundary point k = (0, 1, 0) they have no splitting that is linear in k, or one with a coefficient under 0.05 eV Å."]}, "run_times": {"this_property": ["r²SCAN+SOC single point with band energies (8 atoms, 96 k-points, with a search for the band edges): 17 s on 16 vCPUs (AMD EPYC)."]}}